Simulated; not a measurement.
{"formula": "HfSe2", "space_group": "P-3m1", "property": "point defect", "of": {"defect": "N on Se's site"}, "method": {"name": "r²SCAN+rVV10 supercell at one k-point, searched from several starting structures in PBEsol, corrected for its size, and set against HSE06's band edges, with the energies of the states that are stable or nearly so from a larger supercell of 108 atoms", "program": "VASP 6.6.1, with our DFT code for the band edges and the permittivity, and pydefect 0.10.1 for the correction", "known_error": "Twenty-four acceptors' levels were 0.26 eV from measured ones on average, and mostly too deep; formation energies were 0.5 eV off for Schottky and Frenkel pairs, nearly all in halides, and a like calculation of neutral oxygen vacancies was 0.8 eV off; those tests had no larger supercell, with which 21 acceptors' error fell from 0.22 to 0.16 eV."}, "notes": ["Charges from +1 to −1 were calculated, in a supercell of 54 atoms whose images lie 11.3 Å apart. There, at one mean-value k-point, away from Γ, VASP relaxed eleven defect structures with PBEsol, and then, with r²SCAN+rVV10, the best at each charge that the defect held. A relaxation stops, often at its first step in the second functional, once it is predicted to gain under 4 meV more in the first or 8 meV in the second, and that gain is counted. One that runs out of steps may have up to 50 meV left. The size correction (after Kumagai and Oba) uses a static permittivity of 6 to 44 by axis.", "N₂ is taken as no richer than at 1000 K and 1 bar, and all else is at 0 K.", "Only the nearest neighbours are listed, so longer bonds may be left out.", "The remaining notes are on the crystal's structure and ground state.", "With spin–orbit coupling a gap in r²SCAN+rVV10 is usually too narrow, so it needn't be nearer the real one than the gap without."], "caution": "Some of these results are doubtful; see the notes after them.", "structure": {"cell": {"a": 3.752, "c": 6.207}, "sites": [["Hf", "1a", 0, 0, 0], ["Se", "2d", "1/3", "2/3", 0.2511]], "relaxed_in": "r²SCAN+rVV10", "starting_structure": "a calculated one from the Materials Project"}, "values": {"host_band_gap_eV": 1.16, "stable_charges": [0, -1], "transition_levels": [{"charges": "0/-1", "above_valence_band_eV": 0.01, "below_conduction_band_eV": 1.14, "kind": "shallow acceptor"}], "formation_energy_with_fermi_level_at_valence_band_top_eV": {"0": 1.2, "-1": 1.21}, "formation_energy_with_fermi_level_in_mid_gap_eV": 0.63, "growth_for_these_energies": {"favours_the_defect": "most", "chemical_potentials_from_elements_at_0_K_eV": {"N": -1.03, "Se": -0.53}, "in_equilibrium_with": ["N₂ gas at 1000 K and 1 bar", "solid Hf₂N₂Se (structure by analogy)"]}}, "ground_state": {"method": "r²SCAN+rVV10", "program": "our DFT code", "energy_above_hull_meV_per_atom": 0, "magnetic_order": "none"}, "notes_on_the_results": {"notes": ["Aligned by the mean electrostatic potential, HSE06's valence-band top lies 0.17 eV below r²SCAN+rVV10's, and its conduction-band bottom 0.18 eV above r²SCAN+rVV10's, whose gap is 0.81 eV with the supercell's settings. These values leave out spin–orbit coupling, which narrows the ground state's gap by 0.18 eV. Unless it is said below, a deep level stays put while those edges move, so its depth changes by that edge's shift.", "With r²SCAN+rVV10, VASP also relaxed the states that are stable or nearly so in a larger supercell, of 108 atoms whose images lie 14.4 Å apart, and corrected them likewise. That changed their energies by −0.05 eV at −1. The results include those changes, while the structures and any other state's energy are the first cell's. Counting from the valence-band top, the first cell alone gave (0/−1) shallow, about 0.014 eV from the valence-band top by a hydrogen-like model.", "The level (0/−1) is shallow: no deeper state of its hole was found by a search that began in PBEsol, and a hydrogen-like model with a calculated band mass of 0.56 free-electron masses binds it by roughly 0.014 eV.", "At a charge of −1, it has 3 Hf at 2.04 Å, where Se had 3 Hf at 2.67 Å, and lies 0.9 Å off the site.", "With the Fermi level at the valence-band top, the formation energy is 2.70 eV at a charge of +1. By these runs that charge is never stable, and in a larger cell the defect may not keep it.", "The remaining notes are on the crystal's structure and ground state.", "At its size, the gap in r²SCAN+rVV10 is typically 20 to 40% too narrow, by our tests, and can be under half the real one."]}, "run_times": {"this_property": ["Our DFT code, r²SCAN single point, 2 runs (3 atoms): 5 s (144 k-points) and 8 s (600 k-points) on 4 vCPUs (AMD EPYC).", "Our DFT code, r²SCAN single point with band energies, 4 runs (3 atoms): from 5 s (320 k-points, bands at 15 k-points) to 7 s (320 k-points, bands at 207 k-points) on 4 vCPUs (AMD EPYC), summing to 23 s.", "Our DFT code, HSE06 single point with band energies (3 atoms, 243 k-points, bands at 4 k-points): 40 s on 16 vCPUs (AMD EPYC).", "Our DFT code, r²SCAN DFPT Γ-point phonons, permittivity and Born charges with their ground state (3 atoms, 243 k-points, 1,125-point k-mesh for the density and further k-points of its own for the field's response): 58 s on 4 vCPUs (AMD EPYC).", "pydefect, finite-size charge corrections, 10 runs: 2 to 3 s each on 4 vCPUs, summing to 23 s.", "Its runs, timed or not, include those on the perfect crystal, and any on an element, but not those behind its hull of competing phases."]}}